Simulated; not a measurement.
{"material": "amorphous SiO₂/largely crystalline HfO₂ with an oxide layer of 50% Be and 50% Ge", "family": "dipole layers between amorphous silica and largely crystalline hafnia", "design": {"dopant": "Be", "codopant": "Ge", "share": 50}, "added_cations_1e14_per_cm2": {"Be": 3.63, "Ge": 3.63}, "method": "Learned potentials made this structure. NEP89 quenched the two films, and PET-MAD relaxed them, and then, with every mass set to 25 u, melted the middle of the stack at 5000 K, held it at 3200 K for 4.5 ps, cooled it to 1400 K in 9 ps and then to 100 K, and relaxed it. r²SCAN at 500 eV (PAW, Γ point, dipole correction) then relaxed it for up to 12 steps, towards 0.12 eV/Å. Atoms tagged 0 stayed where the potentials put them, and those tagged 2 moved as one body. The undoped stacks' and crystalline oxides' values were calculated beforehand in the DFT code, with the same PAW files. A threshold shift is the vacuum step of a blank, which is the same stack with a layer of HfO₂, less this stack's.", "check_against_measurements": "This method missed its check: for six elements, differences between mean shifts were 0.32 V off, where 0.25 was allowed and predicting no change gives 0.44. That supports a large change's direction, and not its size. The other quantities are unchecked. No measured shift was compared for Be. No measured shift was compared for Ge.", "limits": "There is no silicon channel, gate metal or fixed charge, and the layer was put at the interface by hand. The potentials have no explicit long-range electrostatics. PET-MAD's energies favour large dipoles more than r²SCAN's do, so it probably exaggerates differences between layers. The slab's free faces can set its gap. The melt's height is fixed by an assumed volume for each oxide, which the added thickness mostly repeats.", "note": "This is one small glass. Its step scatters from glass to glass by 0.6 to 1.2 V, depending on the layer, so only the mean of many is a prediction. A state's shares are as the DFT code divides it among the atoms, and another division would give other shares.", "zero_of_the_shifts": "The blank only adds HfO₂ to HfO₂, which should shift nothing, yet its vacuum step lies 0.26 ± 0.05 V from that of the stack with no layer, for an unknown cause. So the zero of these shifts is unsure by about that much, and those from the blank were mostly more negative than the measured ones.", "threshold_shift_of_all_cells_V": {"mean": 0.158, "standard_error": 0.072, "cells": 126, "mean_from_the_stack_with_no_layer": 0.423}, "r2SCAN": {"vacuum_step_hafnia_less_silica_eV": -1.53, "slab_gap_eV": 3.757, "highest_filled_state_shares": {"Si": 0.03, "O": 0.94, "Hf": 0.0, "Be": 0.03, "Ge": 0.0}, "lowest_empty_state_shares": {"Si": 0.0, "O": 0.44, "Hf": 0.51, "Be": 0.0, "Ge": 0.04}, "threshold_shift_V": -0.097, "largest_force_left_eV_per_angstrom": 0.074, "dopants": {"Be": {"effective_coordination_number": 2.8, "oxygen_bond_angstrom": 1.523, "share_of_its_oxygens_on_Si": 0.64, "share_of_its_oxygens_on_Hf": 0.27}, "Ge": {"effective_coordination_number": 3.91, "oxygen_bond_angstrom": 1.746, "share_of_its_oxygens_on_Si": 0.33, "share_of_its_oxygens_on_Hf": 0.67}}, "Si_O_Si_bridges": 41, "oxygens_on_one_Si": 14, "O_O_bonds": 0}, "structure_from_the_learned_potentials": {"cell_angstrom": [10.5, 10.5, 28.0], "elements": "Si Si O O Si O O Si O Si Si Si O O O O Si Si O O O O Si O O O O O Si O Si O O O O O Si O Si O Si O O O O O O O O O Si O Si Si Si Si O Si O O O O O Si Si O O O O O O Si O O O O O O Hf O O O O O Hf O O Hf O Hf O O Hf O O O Hf Hf O Hf Hf O O Hf O O O O Hf Hf O Hf Hf Hf O O O O Hf O O O O O O O Hf O Hf Hf O O Hf O O O O Hf Hf Hf O Hf O O O O Be Be Ge Ge O Be O O Ge O Be Ge O O O O O O", "tags": "10011110111001011101001010100101101010011100011111101000111000010011101011221221211222222111112112122221121222212121111222111111212221212121112211111111111111111111", "positions_angstrom": [[8.131, 6.349, 14.096], [10.06, 7.42, 6.125], [2.42, 7.739, 7.263], [3.569, 8.043, 9.554], [9.948, 2.84, 12.844], [0.628, 3.188, 9.388], [7.31, 6.088, 10.003], [6.4, 3.985, 6.671], [6.748, 0.865, 14.688], [1.94, 1.454, 11.764], [7.273, 2.3, 11.437], [7.18, 6.887, 5.818], [9.618, 8.591, 7.176], [8.258, 9.364, 16.891], [2.889, 2.609, 8.187], [0.522, 9.388, 9.55], [0.268, 4.426, 10.329], [7.886, 4.708, 9.391], [6.654, 5.325, 5.728], [9.486, 4.997, 9.539], [2.307, 5.9, 5.467], [6.117, 7.909, 5.088], [3.038, 4.382, 11.154], [0.992, 3.598, 6.661], [4.054, 4.209, 9.876], [8.722, 7.001, 5.259], [9.475, 7.59, 10.581], [6.251, 1.048, 8.235], [8.091, 9.01, 7.541], [3.763, 5.151, 12.318], [3.432, 8.661, 8.113], [2.011, 0.81, 10.334], [7.052, 3.342, 15.193], [0.709, 1.144, 8.108], [7.418, 3.547, 10.456], [4.889, 4.062, 7.24], [8.083, 6.997, 11.138], [2.571, 5.163, 7.942], [4.986, 8.916, 5.713], [4.308, 7.698, 11.913], [1.485, 0.047, 9.0], [10.219, 9.496, 12.167], [0.806, 8.001, 5.22], [0.138, 6.085, 6.885], [6.625, 2.439, 6.09], [5.848, 2.137, 12.241], [7.483, 0.956, 10.594], [8.166, 7.969, 14.438], [10.269, 3.991, 11.822], [8.447, 6.183, 12.497], [5.515, 8.765, 11.542], [2.778, 10.134, 8.106], [0.239, 8.565, 10.958], [1.266, 2.675, 7.996], [3.678, 4.028, 8.307], [6.469, 0.862, 6.61], [6.962, 8.094, 11.522], [2.854, 0.2, 14.333], [2.678, 0.424, 12.745], [7.447, 4.266, 7.87], [7.717, 10.283, 6.554], [4.834, 8.659, 7.319], [3.55, 8.438, 5.026], [6.676, 0.077, 9.499], [1.484, 5.181, 6.716], [7.299, 7.582, 7.304], [2.541, 2.933, 11.768], [7.771, 9.488, 9.03], [9.284, 5.578, 14.953], [5.354, 0.035, 5.685], [5.46, 9.811, 10.268], [2.321, 7.546, 5.648], [2.689, 9.665, 17.286], [3.732, 1.748, 16.957], [3.714, 4.542, 22.923], [6.159, 8.036, 22.971], [8.008, 1.004, 19.358], [6.478, 6.284, 21.158], [7.595, 1.036, 21.438], [3.759, 6.424, 14.525], [3.758, 6.281, 20.962], [0.177, 8.377, 15.8], [2.666, 7.133, 16.812], [9.012, 9.784, 20.962], [7.596, 4.535, 21.444], [8.966, 8.036, 22.919], [3.712, 1.037, 22.914], [2.347, 8.033, 21.44], [6.154, 1.032, 22.963], [10.469, 4.535, 16.122], [2.41, 7.999, 19.284], [9.223, 3.076, 16.979], [9.004, 9.784, 18.853], [5.67, 2.939, 18.129], [8.96, 1.038, 22.915], [1.63, 2.933, 17.712], [1.077, 8.341, 17.558], [10.26, 6.284, 22.547], [10.153, 8.063, 18.916], [2.347, 4.535, 21.445], [5.012, 9.782, 22.542], [6.477, 2.786, 21.156], [1.232, 9.785, 21.16], [8.436, 1.954, 15.315], [4.732, 3.82, 15.031], [6.158, 4.531, 22.974], [7.916, 4.596, 19.28], [9.006, 2.789, 20.962], [5.009, 6.282, 22.55], [2.344, 1.036, 21.443], [3.757, 2.792, 20.964], [8.858, 6.357, 18.737], [7.599, 8.034, 21.444], [3.526, 2.953, 18.654], [1.228, 6.283, 21.153], [0.21, 10.36, 17.889], [2.929, 9.094, 14.517], [7.694, 8.193, 19.3], [7.699, 2.755, 18.463], [8.964, 4.542, 22.92], [3.76, 9.782, 20.958], [1.227, 2.784, 21.153], [2.836, 1.012, 19.24], [5.27, 8.281, 15.905], [2.686, 4.623, 19.414], [10.475, 5.829, 17.623], [1.739, 1.066, 17.194], [1.594, 7.855, 11.409], [10.259, 9.783, 22.549], [3.472, 6.338, 18.716], [0.909, 8.032, 22.97], [0.903, 1.036, 22.972], [5.009, 2.784, 22.549], [7.567, 6.587, 17.294], [0.907, 4.532, 22.97], [7.333, 1.461, 16.916], [3.716, 8.035, 22.912], [3.952, 9.666, 18.868], [10.258, 2.785, 22.547], [6.492, 8.257, 17.459], [5.632, 10.094, 18.092], [5.516, 2.071, 16.16], [6.483, 9.783, 21.15], [9.006, 6.286, 20.962], [0.384, 1.508, 12.478], [1.675, 5.159, 10.632], [2.992, 7.81, 10.898], [4.07, 6.464, 12.906], [3.657, 7.91, 15.534], [3.44, 4.898, 15.549], [5.448, 9.712, 12.854], [10.159, 0.081, 13.11], [6.626, 5.816, 14.3], [1.788, 4.57, 15.293], [5.637, 0.81, 13.375], [4.294, 1.015, 14.554], [6.164, 4.481, 14.73], [9.146, 9.041, 15.362], [9.415, 0.127, 14.532], [1.694, 0.865, 15.203], [10.041, 3.022, 14.438], [3.918, 4.917, 17.261], [8.404, 2.316, 12.65], [4.941, 7.668, 18.688]]}, "structure_after_r2SCAN": {"cell_angstrom": [10.5, 10.5, 28.0], "elements": "Si Si O O Si O O Si O Si Si Si O O O O Si Si O O O O Si O O O O O Si O Si O O O O O Si O Si O Si O O O O O O O O O Si O Si Si Si Si O Si O O O O O Si Si O O O O O O Si O O O O O O Hf O O O O O Hf O O Hf O Hf O O Hf O O O Hf Hf O Hf Hf O O Hf O O O O Hf Hf O Hf Hf Hf O O O O Hf O O O O O O O Hf O Hf Hf O O Hf O O O O Hf Hf Hf O Hf O O O O Be Be Ge Ge O Be O O Ge O Be Ge O O O O O O", "tags": "10011110111001011101001010100101101010011100011111101000111000010011101011221221211222222111112112122221121222212121111222111111212221212121112211111111111111111111", "positions_angstrom": [[8.223, 6.703, 14.176], [10.06, 7.42, 6.125], [2.42, 7.739, 7.263], [3.574, 8.068, 9.561], [10.052, 3.119, 12.775], [0.657, 3.248, 9.384], [7.382, 6.171, 10.035], [6.4, 3.985, 6.671], [6.942, 1.081, 14.811], [2.026, 1.708, 11.679], [7.385, 2.408, 11.419], [7.18, 6.887, 5.818], [9.618, 8.591, 7.176], [8.407, 10.0, 16.727], [2.889, 2.609, 8.187], [0.552, 9.45, 9.568], [0.3, 4.583, 10.201], [7.926, 4.802, 9.354], [6.654, 5.325, 5.728], [9.528, 5.103, 9.365], [2.307, 5.9, 5.467], [6.117, 7.909, 5.088], [3.041, 4.654, 11.056], [0.992, 3.598, 6.661], [4.093, 4.328, 9.841], [8.722, 7.001, 5.259], [9.514, 7.695, 10.654], [6.251, 1.048, 8.235], [8.091, 9.01, 7.541], [3.707, 5.498, 12.204], [3.432, 8.661, 8.113], [2.071, 0.905, 10.324], [7.103, 3.594, 15.055], [0.709, 1.144, 8.108], [7.503, 3.651, 10.437], [4.889, 4.062, 7.24], [8.105, 7.114, 11.178], [2.571, 5.163, 7.942], [4.986, 8.916, 5.713], [4.301, 8.043, 11.964], [1.522, 0.093, 9.018], [10.24, 9.726, 12.132], [0.806, 8.001, 5.22], [0.138, 6.085, 6.885], [6.625, 2.439, 6.09], [5.993, 2.255, 12.268], [7.585, 1.065, 10.559], [8.274, 8.359, 14.379], [10.288, 4.249, 11.709], [8.437, 6.368, 12.58], [5.588, 8.993, 11.621], [2.778, 10.134, 8.106], [0.261, 8.702, 11.007], [1.266, 2.675, 7.996], [3.678, 4.028, 8.307], [6.469, 0.862, 6.61], [6.971, 8.214, 11.517], [2.959, 0.692, 14.319], [2.87, 0.838, 12.722], [7.447, 4.266, 7.87], [7.717, 10.283, 6.554], [4.834, 8.659, 7.319], [3.55, 8.438, 5.026], [6.735, 0.155, 9.515], [1.484, 5.181, 6.716], [7.299, 7.582, 7.304], [2.543, 3.211, 11.653], [7.768, 9.507, 9.032], [9.426, 6.03, 15.023], [5.354, 0.035, 5.685], [5.49, 9.994, 10.33], [2.321, 7.546, 5.648], [2.776, 10.494, 17.215], [3.768, 2.587, 16.853], [3.889, 5.386, 22.798], [6.334, 8.88, 22.846], [8.155, 1.797, 19.3], [6.654, 7.128, 21.034], [7.771, 1.88, 21.314], [3.861, 6.87, 14.442], [3.933, 7.125, 20.838], [0.292, 8.899, 15.751], [2.794, 7.86, 16.78], [9.188, 10.628, 20.837], [7.772, 5.379, 21.32], [9.142, 8.88, 22.794], [3.888, 1.881, 22.789], [2.523, 8.877, 21.315], [6.329, 1.876, 22.839], [10.695, 5.089, 16.213], [2.586, 8.814, 19.167], [9.378, 3.671, 16.908], [9.106, 10.586, 18.69], [5.822, 3.55, 18.05], [9.136, 1.882, 22.79], [1.646, 3.77, 17.583], [1.218, 9.146, 17.458], [10.436, 7.128, 22.423], [10.271, 8.865, 18.785], [2.523, 5.379, 21.32], [5.188, 10.626, 22.417], [6.653, 3.63, 21.031], [1.408, 10.629, 21.036], [8.59, 2.372, 15.274], [4.825, 4.23, 14.972], [6.333, 5.375, 22.849], [8.034, 5.395, 19.166], [9.182, 3.633, 20.837], [5.185, 7.127, 22.425], [2.519, 1.88, 21.318], [3.932, 3.636, 20.839], [8.994, 7.136, 18.632], [7.774, 8.878, 21.319], [3.685, 3.782, 18.521], [1.404, 7.128, 21.028], [0.296, 11.146, 17.702], [2.898, 9.588, 14.532], [7.79, 9.045, 19.153], [7.875, 3.52, 18.365], [9.14, 5.386, 22.795], [3.936, 10.626, 20.833], [1.402, 3.629, 21.028], [2.955, 1.848, 19.127], [5.373, 8.787, 15.765], [2.845, 5.46, 19.286], [10.57, 6.457, 17.629], [1.831, 1.889, 17.075], [1.63, 8.034, 11.489], [10.435, 10.627, 22.424], [3.678, 7.153, 18.595], [1.084, 8.876, 22.845], [1.079, 1.88, 22.847], [5.185, 3.628, 22.424], [7.661, 7.333, 17.204], [1.083, 5.376, 22.846], [7.613, 2.016, 16.97], [3.892, 8.879, 22.788], [4.064, 10.498, 18.714], [10.434, 3.629, 22.422], [6.632, 8.983, 17.258], [5.578, 11.026, 17.577], [5.684, 2.304, 16.282], [6.659, 10.627, 21.026], [9.182, 7.13, 20.837], [0.477, 1.773, 12.381], [1.684, 5.372, 10.457], [3.013, 8.017, 10.926], [4.032, 6.783, 12.849], [3.771, 8.378, 15.379], [3.61, 5.341, 15.479], [5.66, 9.915, 12.951], [10.215, 0.403, 12.964], [6.74, 6.19, 14.506], [1.939, 5.138, 15.23], [5.837, 1.01, 13.493], [4.47, 1.315, 14.623], [6.257, 4.809, 14.736], [9.264, 9.491, 15.223], [9.555, 0.537, 14.388], [1.838, 1.505, 15.114], [10.155, 3.416, 14.342], [4.113, 5.641, 17.175], [8.541, 2.482, 12.599], [5.097, 8.595, 18.575]]}, "run_times": ["melt and quench of 2 cells with the learned potential PET-MAD, 64 runs (164 atoms): 3,076 to 6,267 s each on 4 vCPUs (AMD EPYC).", "r²SCAN relaxation, 128 runs (164 atoms): 103 to 547 s each on 16 vCPUs (AMD EPYC, Intel Xeon).", "HSE06 single point, 4 runs (164 atoms): 415 to 1,285 s each on 16 vCPUs (AMD EPYC, Intel Xeon)."]}